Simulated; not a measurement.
{"step": "MoO2Br2* → MoOBr2* + O*", "covered_by": "Br*, 8 in the cell, or 6.5 a nm²", "face": "tetragonal MoSi₂(112)", "about": "Part of a network of reactions for the thermal atomic layer deposition of MoSi2 on itself. The slab was cut from the crystal at rev-vdW-DF2's lattice (a = 3.215, c = 7.867 Å), and is 8.3 Å thick, with its lowest 57% of atoms held and Si outermost. In rev-vdW-DF2 it had the lowest surface energy of 19 endings of 9 low-index faces that aren't polar, each in its smallest cell, at chemical potentials midway between those of the film's equilibria with its two neighbouring solids. In rev-vdW-DF2's tests of this slab with Cl, CO and an adatom, a finer k-mesh than the energies' moved an energy of adsorption by up to 0.02 eV (1.8%), a wider cell (where the site was the same) by 0.03 eV (2.3%), and more held layers by 0.09 eV (7.4%), where the percentages are of those energies' mean size. Its outer atoms shift off their symmetric places, in patterns that lie within 0.02 eV a cell of one another. The film is taken to be this form of the crystal, though it may grow in another, or be amorphous.", "method": "Plane-wave PAW DFT in our DFT code. rev-vdW-DF2 made the structures and vibrations, from starts that learned potentials proposed, and r²SCAN+rVV10, optB88-vdW and RPBE are single points on those structures. optB88-vdW is close kin to rev-vdW-DF2, so their agreement shows little. RPBE has no dispersion, so it binds large fragments too weakly, to the slab and to each other. A star marks what is adsorbed. Energies are electronic, with no zero-point energy unless they say so. PET-MAD ran with D3 dispersion. The slab is Mo24Si60, with its lowest 48 atoms held, in a cell of 1.24 nm² by 25 Å, with a dipole correction. Its k-mesh is 2×2 shifted for structures and 3×3 for energies, which are extrapolated from a Gaussian smearing of 0.2 eV. Each energy had a search for lower electronic states. rev-vdW-DF2's also tested for a magnet, and the other methods have spin only where it found one. In a bond or a structure the slab's atoms are marked (s) and the layer's (l), and z is from the slab's highest atom under the layer alone. Atoms count as bonded within 1.22 times the sum of their covalent radii plus 0.1 Å, and hollows of different stacking aren't told apart. Wavenumbers are with the slab held still, so by the reduced mass the stretch of a bond to one of its atoms is too low, by up to about half where that atom is much the lighter. The layer is held still too, so the stretch of a heavy atom's bond to one of its light atoms can be several times too low. The layer's copies are spectators, and whatever the equation names is added to them. Every structure has that same count, which stay whole on the slab but are arranged anew, and its energy is taken against the layer alone, as its own search arranged it, which needn't be the lowest way. What is added can squeeze the spectators into the rest of a small cell, which can cost more than on a wide face at this coverage. Only a metal atom that is added, bare or in a complex, may bond to spectators, and not if one of its ligands is their like. Any other bond to one counts as another species, and so as another step. Whether such a layer would form, or last at a process's temperature, isn't tested here. Each reactant and product is at its lowest found, in a cell of its own with the whole layer. But MoO2Br2* was sought by landing the free molecule, so a lower form may lie behind a barrier. A path may pass through such a form, and the values still count from the given one.", "the_layer_alone_in_rev-vdW-DF2": {"copies_by_their_bonds": {"Br to 1 Si": 6, "Br to 1 Mo and 1 Si": 2}, "it_rebuilds_the_face": "It moves atoms of the slab by up to about 0.9 Å."}, "search": "The learned potential PET-MAD began 18 scans and 40 guesses with the bonds half made, tried tops in 64 further arrangements of the spectators, and refined the lowest. DFT tried 3 of its lowest paths, and a lower one may exist. Moves between sites, of the spectators too, are taken to be faster than the step.", "known_errors": ["Against 15 barriers of small molecules on Ru, Rh, Ir and NiAl, derived from measurements (three are those of functionals that match molecular beams, one of them RPBE), the mean absolute error was 0.41 eV (46% of the mean size) in rev-vdW-DF2, 0.50 (55%) in r²SCAN+rVV10, 0.35 (39%) in optB88-vdW and 0.16 (18%) in RPBE. On average rev-vdW-DF2 put the 7 from the gas 0.56 eV (77%) too low, the 5 splittings on the surface 0.29 eV (31%) too low and the 3 recombinations 0.28 eV (22%) too high. In rev-vdW-DF2, 29 differences between them of over 0.2 eV (0.87 on average) were 58% off, and 86% had the right sign. So rev-vdW-DF2 missed our pass mark (0.2 eV and 25%, with differences under 50% off and 85% right in sign). RPBE met it. Trends between faces are barely tested. No measured case had a halogen, a precursor or a large ligand, or was on Mo or a silicide.", "In all 26 whole reactions that were checked against tabulated enthalpies (of metal halides, carbonyls and RuO₄), all four methods put the way from the gaseous precursor to the film too far uphill, by a mean 1.6 to 1.9 eV a molecule (47% to 57% of the mean size). Their spread doesn't show this error, and how it's shared among the steps is unknown.", "That check is of clean faces. Among spectators only two values were checked, water's binding among O on Ru and CO's barrier to burning among O on Rh (with 0.44 of a layer, against the measured 0.5), and the mean absolute error was 0.18 eV (20% of the mean size) in rev-vdW-DF2, 0.33 (37%) in r²SCAN+rVV10, 0.18 (21%) in optB88-vdW and 0.27 (30%) in RPBE. These are too few for a pass.", "A lower arrangement may exist. A fragment that is no step's reactant has seldom had such a start.", "Of 161 random states and tops on covered faces, a search twice as long from another seed found one lower by over 0.1 eV for 29 (18%), by 1.12 eV at most, and only a higher one for 25. It found one for 1 of the 2 that had none.", "In 14 random cases with no spin in the narrower cells, VASP's r²SCAN+rVV10 gave the saddles' heights over their two ends within 0.008 eV of this program's on average (1.0% of their mean size), and 0.04 eV at worst."], "outcome": "The top is a saddle that was converged on DFT's forces, with a negative curvature along its mode. DFT relaxations from its two sides gave the structures before and after it. Those could stop at 0.05 eV/Å, so either may be a shelf and no true minimum.", "top_above_the_reactants_eV": {"covered": {"rev-vdW-DF2": 1.13, "r²SCAN+rVV10": 1.29, "optB88-vdW": 1.15, "RPBE": 1.02, "range": "0.27 eV, 24% of their mean size (0.16 eV without RPBE)"}, "clean": {"rev-vdW-DF2": 0.28, "r²SCAN+rVV10": 0.01, "optB88-vdW": 0.36, "RPBE": 0.4}}, "top_above_the_free_molecule_eV": {"covered": {"rev-vdW-DF2": -0.8, "r²SCAN+rVV10": -1.06, "optB88-vdW": -0.9, "RPBE": 1.86, "range": "2.92 eV, 253% of their mean size (0.26 eV without RPBE)", "signs": "differ, but only by RPBE's"}, "clean": {"rev-vdW-DF2": -2.76, "r²SCAN+rVV10": -3.32, "optB88-vdW": -2.74, "RPBE": -1.03}}, "rise_of_the_top_from_the_clean_face_eV": {"rev-vdW-DF2": 1.96, "r²SCAN+rVV10": 2.26, "optB88-vdW": 1.83, "RPBE": 2.89, "range": "1.06 eV, 47% of their mean size (0.43 eV without RPBE)", "signs": "agree"}, "entrance": {"about": "A rough estimate of what it costs to get through the layer. PET-MAD pressed the molecule through the layer onto the slab and lifted it off in several ways, and DFT relaxed only the highest point of the lowest one or two, with the height of its centre held and springs that keep its bonds from stretching far, which can raise it. A point whose layer then moved by over 0.8 Å is passed over, so the easiest way in may be lower. It lay 3.5 Å from the slab. That is no saddle, it includes any rearranging of the layer, and the factor has no entropy. The layer moved by up to 0.3 Å in that relaxation, so a point further in may lie higher.", "above_the_free_molecule_eV": {"rev-vdW-DF2": 0.29, "r²SCAN+rVV10": 0.23, "optB88-vdW": 0.15, "RPBE": 1.14, "range": "0.99 eV, 219% of their mean size (0.14 eV without RPBE)", "signs": "agree"}, "°C": [200, 300, 400], "log10_Boltzmann_factor": {"rev-vdW-DF2": [-3.0, -2.5, -2.1], "r²SCAN+rVV10": [-2.4, -2.0, -1.7], "optB88-vdW": [-1.6, -1.3, -1.1], "RPBE": [-12.2, -10.0, -8.5], "range": [10.6, 8.7, 7.4], "range_without_RPBE": [1.4, 1.2, 1.0]}}, "rates": {"about": "By transition-state theory, at kT/h over the highest in free energy of the top and the two sides, with no tunnelling, diffusion or count of equivalent paths. Where two fragments meet, a constant is per site, and is to be multiplied by both coverages. The adsorbate's atoms vibrate harmonically on a rigid slab, with imaginary modes and those under 50 cm⁻¹ raised to that, which understates the entropy of what is loosely bound. They leave out the layer's own vibrations and the entropy of its arrangements. The products apart have no energy here, so no rise to them is counted.", "°C": [200, 300, 400], "forward": {"rev-vdW-DF2_zero_point_change_to_the_top_eV": -0.02, "rev-vdW-DF2_prefactor_over_the_top_at_300_°C_per_s": "5.2e+12", "log10_rate_constant_per_s": {"rev-vdW-DF2": [0.9, 3.0, 4.5], "r²SCAN+rVV10": [-0.8, 1.5, 3.2], "optB88-vdW": [0.6, 2.7, 4.2], "RPBE": [2.0, 3.9, 5.2], "range": [2.8, 2.4, 2.0], "range_without_RPBE": [1.7, 1.5, 1.3]}}, "from_the_gas": {"about": "Of an ideal gas that is trapped at every collision, and then either leaves or takes this step, on 15 sites a nm². It assumes a free way to where the path begins, which may be a ready hole in the layer, so the real chance may be orders of magnitude lower, as by the entrance's factor.", "collisions_per_site_and_s_at_10_Pa": [4800.0, 4300.0, 4000.0], "log10_chance_per_collision_if_the_way_in_is_free": {"rev-vdW-DF2": [0.0, -0.2, -0.8], "r²SCAN+rVV10": [0.0, 0.0, 0.0], "optB88-vdW": [0.0, 0.0, -0.3], "RPBE": [-26.9, -23.3, -20.7], "range": [26.9, 23.3, 20.7], "range_without_RPBE": [0.0, 0.2, 0.8]}}}, "in_rev-vdW-DF2": {"apart": {"MoO2Br2*": "Mo to 2 Mo and 4 Si; Br to 1 Si; O to 1 Mo and 1 Si (×2)"}, "along_the_path": {"before": {"eV_against_the_top_on_the_structures_mesh": -1.0, "parting_Mo1–O4_Å": 2.04, "bonded": "Mo to 2 Mo and 4 Si; Br to 1 Si; O to 1 Mo and 1 Si (×2)"}, "top": {"eV_against_the_top_on_the_structures_mesh": 0.0, "parting_Mo1–O4_Å": 3.37, "bonded": "Mo to 2 Mo and 5 Si; Br to 1 Si; O to 1 Mo and 1 Si (×2)"}, "after": {"eV_against_the_top_on_the_structures_mesh": -0.31, "parting_Mo1–O4_Å": 3.82, "bonded": "Mo to 2 Mo and 5 Si; Br to 1 Si; O to 1 Mo and 2 Si; O to 1 Mo and 1 Si"}}, "at_the_top": {"bonds_to_the_slab_Å": {"Mo1–Si(s)": [2.52, 2.54, 2.61, 2.61, 3.01], "Mo1–Mo(s)": [2.94, 3.31], "Br3–Si(s)": [2.41], "O4–Si(s)": [1.66], "O4–Mo(s)": [2.09], "O5–Si(s)": [1.73], "O5–Mo(s)": [2.23]}, "own_bonds_Å": {"Mo1–Br2": 2.44, "Mo1–Br3": 2.87, "Mo1–O5": 1.98}, "bader_charge_e": -2.71, "bader_charges_e": {"Mo1": 0.86, "Br2": -0.39, "Br3": -0.51, "O4": -1.36, "O5": -1.31}, "work_function_eV": {"the_layer_alone": 5.46, "with_it": 5.51}, "wavenumbers_cm-1": "45 61 68 100 111 138 167 182 210 286 340 422 499 597 630", "to_the_nearest_spectators_Å": ["Br2–Br(l) 3.19", "Br3–Br(l) 3.34", "Br3–Br(l) 3.46"], "structure_Å": "Mo1 0.00 0.00 0.55; Br2 0.49 0.92 2.75; Br3 -1.39 -1.89 2.21; O4 -2.36 2.38 0.19; O5 1.12 -1.63 0.41; Si(s) -0.22 0.12 -1.98; Mo(s) 2.16 -0.69 -1.33; Mo(s) -0.95 2.54 -1.36; Si(s) -1.71 -1.51 -0.73; Si(s) 1.45 1.72 -0.58; Si(s) 0.10 -3.00 0.68; Si(s) -2.50 0.75 0.46; Br(l) 0.72 4.05 2.17; Br(l) 1.09 -4.13 2.37; Br(l) -3.36 0.93 2.59"}}, "notes": ["In RPBE the reactant lies above the free molecule at this structure, so barriers and rates from that state mean little there."], "doubts": ["Some of these results are doubtful; see the notes after them."], "notes_on_the_results": {"doubts": ["MoO2Br2*, with the layer, moves an atom of the slab by about 1.22 Å, so it doesn't simply lie on the face as that was cut.", "On PET-MAD 15 of 112 starts of MoO2Br2* broke up, so it may split where it reaches the slab, as most of those starts put it in a ready hole in the layer. Its state is only the lowest that stayed whole.", "In rev-vdW-DF2 3 of 5 starts of MoO2Br2* on the clean face didn't stay as they were. The lowest of those became MoO2* + 2 Br*, 1.08 eV below the given state, which may be short-lived.", "On a rigid slab the saddle has no imaginary mode, so its lowest one is left out of the rates.", "The top, with the layer, moves an atom of the slab by about 1.38 Å, so it doesn't simply lie on the face as that was cut."]}, "run_times": ["a search for a fragment's layers with the learned potential PET-MAD (102 atoms): 2,178 s on 16 vCPUs (AMD EPYC).", "anneals by molecular dynamics, and relaxations with a learned potential, and not DFT (92 atoms): 84 s on one shared H100.", "relaxations with a learned potential, and not DFT (92 atoms): 2 s on one shared H100.", "rev-vdW-DF2 relaxation of a slab in our DFT code, 5 runs (92 atoms): 58 to 120 s each on 16 vCPUs (AMD EPYC, Intel Xeon).", "rev-vdW-DF2 single point on a slab in our DFT code, with a search for lower electronic states, 3 runs (92 to 97 atoms): 25 to 330 s each on 16 vCPUs (AMD EPYC).", "a search for a fragment's poses with the learned potential PET-MAD (89 atoms): 1,101 s on 16 vCPUs (AMD EPYC).", "a search for a step's saddles with the learned potential PET-MAD, 2 runs (89 to 97 atoms): 2,117 to 2,640 s each on 16 vCPUs (AMD EPYC, Intel Xeon).", "a search for a fragment's poses among spectators with the learned potential PET-MAD (97 atoms): 2,982 s on 16 vCPUs (Intel Xeon).", "rev-vdW-DF2 search for a saddle and its ends in our DFT code, with the learned potential PET-MAD choosing the steps (97 atoms): 1,653 s on 16 vCPUs (Intel Xeon).", "r²SCAN+rVV10 single point on a slab in our DFT code, with a search for lower electronic states, 2 runs (92 to 97 atoms): 98 to 128 s each on 16 vCPUs (AMD EPYC).", "optB88-vdW single point on a slab in our DFT code, with a search for lower electronic states, 2 runs (92 to 97 atoms): 38 to 49 s each on 16 vCPUs (AMD EPYC).", "RPBE single point on a slab in our DFT code, with a search for lower electronic states, 2 runs (92 to 97 atoms): 37 to 66 s each on 16 vCPUs (AMD EPYC, Intel Xeon).", "rev-vdW-DF2 force constants of an adsorbate by finite differences in our DFT code (97 atoms): 490 s on 16 vCPUs (Intel Xeon)."]}